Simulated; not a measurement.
{"formula": "C8H7O9Tb", "space_group": "P-1", "property": "electronic permittivity and Born charges", "method": {"name": "HSE06 perturbation theory, with the ions held, on the structure from r²SCAN+rVV10", "program": "our DFT code", "known_error": "In our tests of HSE06 on 19 crystals without moments, the electronic permittivity was typically 2% from the measured one, and at worst 35% too low, but no tested crystal was molecular or hydrogen-bonded or had 4f in the core."}, "notes": ["The indices and the reflectance, at normal incidence, hold well below the gap and above the vibrations, and the polarisability is by Clausius and Mossotti's relation. A single permittivity is a mean over directions, and the single index and the reflectance follow from the mean electronic permittivity. The principal indices are listed lowest first, and the birefringence is their spread.", "Tensors have x along a and y in the plane of a and b, and a Born tensor is that of the atom at its site's listed position, with a row for each direction of the field. An element's sites are numbered in the structure's order.", "The structure's stability wasn't tested in HSE06.", "The remaining notes are on the crystal's structure and ground state.", "Tb is calculated as trivalent, with its 4f electrons held in the core, so their moment and levels are left out. Its PAW file is pslibrary's, regenerated with an added f projector that was set by agreement with VASP.", "Tb's filled 4f level can really lie above the anions' bands, and narrow the gap greatly.", "The gap in r²SCAN+rVV10 is usually too narrow, unless a real 4f level lies inside it."], "values": {"electronic_permittivity": 2.7, "refractive_index": 1.64, "principal_refractive_indices": [1.597, 1.633, 1.7], "birefringence": 0.103, "reflectance_below_the_gap": 0.059, "electronic_polarisability_Å3_per_formula_unit": 19.9, "electronic_permittivity_tensor": [[2.87, -0.05, -0.02], [-0.05, 2.66, 0.05], [-0.02, 0.05, 2.57]], "born_charges_e": [{"site": "Tb", "mean": 4.17, "tensor": [[4.13, -0.26, 0.06], [0.07, 4.21, -0.06], [0.08, 0.22, 4.18]]}, {"site": "H1", "mean": 0.11, "tensor": [[0.21, 0.08, 0.03], [0.04, 0.13, 0.02], [0.04, -0.01, 0]]}, {"site": "H2", "mean": 0.97, "tensor": [[1.47, -0.47, 1.03], [-0.11, 0.39, -0.12], [0.76, -0.3, 1.06]]}, {"site": "H3", "mean": 0.08, "tensor": [[0.16, -0.01, -0.01], [-0.05, 0.04, -0.04], [-0.02, 0.01, 0.05]]}, {"site": "H4", "mean": 0.1, "tensor": [[0.12, 0.02, -0.07], [0.05, 0.04, 0.02], [-0.02, -0.02, 0.14]]}, {"site": "H5", "mean": 0.05, "tensor": [[0.02, 0.04, 0.03], [0.01, 0.14, -0.02], [-0.02, -0.02, -0.01]]}, {"site": "H6", "mean": 0.65, "tensor": [[0.41, 0.01, -0.03], [-0.08, 1.09, -0.17], [0.01, -0.05, 0.46]]}, {"site": "H7", "mean": 0.63, "tensor": [[0.99, 0.1, 0.37], [0.15, 0.45, 0.09], [0.13, 0.05, 0.45]]}, {"site": "C1", "mean": 1.65, "tensor": [[2.36, -0.62, -0.46], [-0.56, 0.57, -0.31], [0.36, -0.41, 2.02]]}, {"site": "C2", "mean": -0.21, "tensor": [[-0.26, -0.1, 0.19], [-0.06, -0.03, 0.06], [0.16, 0.21, -0.34]]}, {"site": "C3", "mean": 1.79, "tensor": [[2.56, -0.19, -0.7], [-0.48, 1.51, -0.92], [-0.64, -0.73, 1.29]]}, {"site": "C4", "mean": -0.06, "tensor": [[0, 0.13, -0.1], [0.3, -0.08, 0.22], [-0.21, 0.01, -0.11]]}, {"site": "C5", "mean": 1.8, "tensor": [[2.8, 0.19, -0.15], [0.28, 1.27, 1.12], [-0.18, 0.78, 1.32]]}, {"site": "C6", "mean": -0.09, "tensor": [[0.04, 0.03, -0.1], [-0.17, -0.11, -0.2], [-0.25, -0.12, -0.18]]}, {"site": "C7", "mean": -0.06, "tensor": [[-0.29, -0.18, -0.18], [-0.01, 0.11, -0.01], [-0.04, -0.01, 0.01]]}, {"site": "C8", "mean": 1.83, "tensor": [[2.16, -0.28, 0.6], [-0.38, 2.2, 1.22], [0.2, 1.17, 1.14]]}, {"site": "O1", "mean": -1.46, "tensor": [[-2.12, 0.82, -0.04], [0.69, -1.43, 0.31], [0.2, 0.1, -0.82]]}, {"site": "O2", "mean": -1.61, "tensor": [[-2.73, -0.67, -0.37], [-0.49, -1.1, -0.46], [0.01, -0.28, -1.02]]}, {"site": "O3", "mean": -1.32, "tensor": [[-2.22, 0.61, 0.02], [0.37, -0.61, -0.03], [-0.31, 0.15, -1.12]]}, {"site": "O4", "mean": -1.38, "tensor": [[-1.33, 0.33, -0.52], [0.29, -0.74, 0.32], [-0.69, 0.23, -2.06]]}, {"site": "O5", "mean": -1.65, "tensor": [[-1.74, -0.6, 0.61], [-0.29, -1.42, 0.78], [0.51, 0.76, -1.79]]}, {"site": "O6", "mean": -1.66, "tensor": [[-1.62, 0.73, 0.06], [0.84, -2.42, -0.66], [0.3, -0.84, -0.95]]}, {"site": "O7", "mean": -1.55, "tensor": [[-2.06, 0.41, 0.5], [0.13, -1.22, -0.69], [0.2, -0.63, -1.39]]}, {"site": "O8", "mean": -1.57, "tensor": [[-1.6, 0.07, -0.78], [-0.38, -1.77, -0.73], [-0.69, -0.41, -1.36]]}, {"site": "O9", "mean": -1.22, "tensor": [[-1.45, -0.18, 0.03], [-0.15, -1.23, 0.26], [0.1, 0.13, -0.99]]}]}, "structure": {"cell": {"a": 6.96, "b": 7.861, "c": 9.117, "alpha": 68.09, "beta": 86.18, "gamma": 83.62}, "sites": [["Tb", "2i", 0.2426, 0.0097, 0.3667], ["H", "2i", 0.0481, 0.6767, 0.2424], ["H", "2i", 0.2366, 0.7005, 0.0349], ["H", "2i", 0.2553, 0.4669, 0.8983], ["H", "2i", 0.3278, 0.0824, 0.8646], ["H", "2i", 0.3628, 0.4377, 0.581], ["H", "2i", 0.4165, 0.3533, 0.1753], ["H", "2i", 0.5703, 0.2254, 0.2878], ["C", "2i", 0.035, 0.2014, 1.0016], ["C", "2i", 0.0805, 0.2912, 0.828], ["C", "2i", 0.1162, 0.6499, 0.6915], ["C", "2i", 0.202, 0.4591, 0.7909], ["C", "2i", 0.2291, 0.1196, 0.6408], ["C", "2i", 0.2533, 0.1928, 0.7672], ["C", "2i", 0.3605, 0.3704, 0.7098], ["C", "2i", 0.4365, 0.6662, 0.2326], ["O", "2i", 0.0601, 0.3048, 0.2949], ["O", "2i", 0.0677, 0.0841, 0.6105], ["O", "2i", 0.1405, 0.777, 0.9458], ["O", "2i", 0.165, 0.1141, 0.0931], ["O", "2i", 0.2384, 0.7524, 0.601], ["O", "2i", 0.3236, 0.7754, 0.2766], ["O", "2i", 0.38, 0.0982, 0.5609], ["O", "2i", 0.3903, 0.5942, 0.1389], ["O", "2i", 0.4632, 0.2231, 0.2242]], "relaxed_in": "r²SCAN+rVV10", "starting_structure": "a measured one from the Crystallography Open Database"}, "ground_state": {"method": "r²SCAN+rVV10", "program": "our DFT code", "energy_above_hull_meV_per_atom": 125, "magnetic_order_without_4f_moments": "none"}, "run_times": {"this_property": ["Our DFT code, HSE06 single point (50 atoms, 8 k-points): 2.3 min on 16 vCPUs (Intel Xeon).", "Our DFT code, HSE06 DFPT permittivity and Born charges with their ground state (50 atoms, 8 k-points): 10 min on 16 vCPUs (Intel Xeon).", "Together these used 3.4 vCPU-hours."]}}